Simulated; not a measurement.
{"formula": "RbCl", "space_group": "Fm-3m", "property": "the elastic constants, and the bulk, shear and Young's moduli, in a hybrid", "method": {"name": "small strains in a hybrid, starting from the crystal as relaxed in B3LYP", "program": "dft", "run_in": "B3LYP", "as_run": ["The DFT code strained the relaxed crystal in B3LYP. Its stresses are corrected for a coarse k-mesh by runs of r²SCAN."], "in_general": "The crystal is strained slightly along each independent direction, in the hybrid that relaxed it and its own magnetic order. Each cell's atoms are relaxed on a coarse k-mesh, and r²SCAN's change of stress on a fine one corrects for that, except in a magnetic or correlated insulator, or where a strain nearly closes r²SCAN's gap. The moduli are Hill's means at 0 K. The DFT code relaxes the crystal and each strained cell's atoms, and gives the stresses. Our own scripts combine them and fit the constants."}, "notes": ["The DFT code strained the relaxed crystal in B3LYP. Its stresses are corrected for a coarse k-mesh by runs of r²SCAN."], "values": {"bulk_modulus_in_GPa": 14, "shear_modulus_in_GPa": 8, "Young's_modulus_in_GPa": 20}, "structure": {"cell": {"a": 6.737}, "sites": [["Rb", "4a", 0, 0, 0], ["Cl", "4b", 0.5, 0.5, 0.5]], "relaxed_in": "B3LYP", "starting_structure": "a measured one from the Crystallography Open Database"}, "notes_on_the_results": {"notes": ["Elastic constants in GPa (atoms relaxed under strains of about 1%): C₁₁ = 31.5, C₁₂ = 5.4, C₄₄ = 5.6.", "A polycrystal, by Hill's mean: bulk modulus 14.1 GPa, shear modulus 7.9 GPa, Young's modulus 20.0 GPa, Poisson's ratio 0.26.", "Held at the hybrid's lattice and not its own, and with its atoms relaxed, r²SCAN gives a bulk modulus of 12.5 GPa and a shear modulus of 7.6 GPa."]}, "run_times": {"this_calculation": ["r²SCAN relaxation in a fixed cell for the elastic constants, 3 runs (2 atoms, 6×6×6 k-mesh, 1 step): 1 to 2 s each on 4 vCPUs (AMD EPYC), summing to 5 s.", "B3LYP relaxation in a fixed cell for the elastic constants, 2 runs (2 atoms, 4×4×4 k-mesh, 1 step): 3 to 4 s each on 16 vCPUs (AMD EPYC).", "r²SCAN single point for the elastic constants, 4 runs (2 atoms): from 1 s (4×4×4 k-mesh) to 1 s (6×6×6 k-mesh) on 4 vCPUs (AMD EPYC), summing to 4 s.", "Together these used 2.5 vCPU-minutes."]}}